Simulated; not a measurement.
{"formula": "TlZnBe3F9", "space_group": "P-6c2", "property": "relaxed structure and formation energy", "method": {"name": "r²SCAN", "program": "our DFT code", "known_error": "On oxides and halides in our tests, it missed measured formation enthalpies by 0.07 eV per atom and volumes by 1% on average. Its competing phases and elements may have used any of our builds. Put on one zero, their energies agreed within 0.13 meV per atom in nine of ten, but about one magnetic run in fifty ended in another state."}, "notes": ["A learned potential took the relaxation's first steps, and DFT finished it. No distortion of lower symmetry was looked for, except any that an order of spins or orbitals brings, so the crystal may be unstable against one.", "The values with spin–orbit coupling rest on a further run, with no atom moved. All the others leave it out. In our tests on six compounds, our DFT code and VASP differed by 0.01 eV per atom on average in the coupling's effect on the formation energy.", "The hull is built from a list of measured and predicted phases of these elements, in the same method. Most of those were relaxed by a learned potential and then loosely by DFT, which in a few left the potential's cell as it was.", "Without spin–orbit coupling, which lowers free atoms of Tl, Pb, Bi and Po, the cohesive energy is too high.", "A label such as F1 counts that element's sites, in the structure's order.", "The formation energy is relative to hcp Tl, hcp Zn, hcp Be and F₂ molecules.", "Our list of phases has no other structure of this formula, so none was compared.", "Without spin–orbit coupling, the gap in r²SCAN of a halide of Tl or Pb is typically about 10% too narrow.", "With spin–orbit coupling a gap in r²SCAN is usually too narrow, so it needn't be nearer the real one than the gap without."], "values": {"formation_energy_eV_per_atom": -3.105, "energy_above_hull_meV_per_atom": 0, "cohesive_energy_eV_per_atom": 4.74, "band_gap_eV": 5.64, "gap_is_direct": false, "least_direct_gap_eV": 5.74, "density_g_per_cm3": 4.17, "volume_Å3_per_atom": 13.31, "magnetic_order": "none", "formation_energy_with_spin_orbit_eV_per_atom": -3.091, "band_gap_with_spin_orbit_eV": 5.37, "least_direct_gap_with_spin_orbit_eV": 5.47, "dimensions_of_bonding": 3, "is_polar": false, "nearest_neighbours_Å": {"Be–F": 1.53, "Zn–F": 2.02, "Tl–F": 2.82}, "neighbours": {"Tl": "6 F at 2.82 Å", "Zn": "6 F at 2.02 Å [ZnF₆ octahedron]", "Be": "4 F (2 at 1.53, 1 at 1.57 and 1 at 1.58 Å) [BeF₄ tetrahedron]", "F1": "2 Be at 1.57 and 1.58 Å (133° apart)", "F2": "1 Be at 1.53 Å, 1 Zn at 2.02 Å and 1 Tl at 2.82 Å"}, "shortest_distances_of_other_pairs_Å": {"Be–Be": 2.89, "Zn–Be": 3.34, "Tl–Be": 3.75, "Tl–Zn": 3.85}, "lowest_mixture_of_other_formulas": [{"formula": "Tl2Zn2Be3F12", "space_group": "P2_13", "share_of_atoms": 0.679, "formation_energy_eV_per_atom": -2.91, "structure_is_from": "the Materials Project"}, {"formula": "BeF2", "space_group": "P3_121", "share_of_atoms": 0.321, "formation_energy_eV_per_atom": -3.503, "structure_is_from": "the Materials Project"}], "energy_above_that_mixture_meV_per_atom": -5}, "structure": {"cell": {"a": 6.674, "c": 9.661}, "sites": [["Tl", "2a", 0, 0, 0], ["Zn", "2c", "1/3", "2/3", 0], ["Be", "6k", 0.4549, 0.057, 0.25], ["F", "6k", 0.4259, 0.2782, 0.25], ["F", "12l", 0.0818, 0.4203, 0.119]], "relaxed_in": "r²SCAN", "before_relaxation": {"source": "a guess, made by putting other elements into another crystal's structure, and relaxing or resizing it with learned potentials", "space_group": "P-6c2", "cell": {"a": 6.675, "c": 9.683}, "sites": [["Tl", "2a", 0, 0, 0], ["Zn", "2c", "1/3", "2/3", 0], ["Be", "6k", 0.4557, 0.0566, 0.25], ["F", "6k", 0.4253, 0.2769, 0.25], ["F", "12l", 0.0817, 0.4215, 0.119]]}}, "notes_on_the_results": {"notes": ["Through its 6 F, Tl shares edges with 3 Zn, and corners with 6 Be. Through its 6 F, Zn shares edges with 3 Tl, and corners with 6 Be. Through its 4 F, Be shares corners with 2 Tl, 2 Zn and 2 Be (Be–F–Be 133°).", "The relaxed crystal is itself among the listed phases, one built by analogy with a form of KZnBe₃F₉.", "No moments survive from a start with parallel spins.", "The band gap is indirect, from K to Γ. The least direct gap lies at Γ."]}, "run_times": {"relaxation_and_ground_state": ["The learned potential PET-MAD, first guess at the structure, which DFT may not use (28 atoms): 8 s on 4 vCPUs (AMD EPYC).", "Our DFT code, r²SCAN single point, 2 runs (28 atoms): 11 s (18 k-points) and 21 s (48 k-points, spin-polarised) on 4 vCPUs (Intel Xeon).", "Our DFT code, r²SCAN relaxation, 2 runs (28 atoms): 14 s (144 k-points, 2 steps) and 15 s (48 k-points, 5 steps) on 16 vCPUs (Intel Xeon).", "Our DFT code, r²SCAN single point with band energies (28 atoms, 48 k-points, bands at 34 k-points): 21 s on 16 vCPUs (Intel Xeon).", "Our DFT code, r²SCAN single point with band energies (28 atoms, 48 k-points, bands at 6 k-points): 20 s on 4 vCPUs (Intel Xeon).", "Our DFT code, r²SCAN+SOC single point with band energies, 2 runs (28 atoms, 18 k-points): 14 s (with a search for the band edges over many further k-points) and 26 s (bands at 8 k-points) on 16 vCPUs.", "Together these used 28 vCPU-minutes."]}}